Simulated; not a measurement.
{"formula": "Ba6Ru3O12Cl2", "space_group": "P-3m1", "property": "band gap and magnetic moments under pressure", "method": {"name": "r²SCAN, from cells of slightly less and more volume with the shape and atoms relaxed, at 0 K", "program": "dft", "known_error": "In our tests of r²SCAN on nine mostly stiff crystals without moments, the gap's dE/d ln V was on average 1.0 eV from the measured one and its dE/dP 7 meV per GPa, though a soft crystal's error per GPa can be many times that, and those tests say nothing of a magnet's slopes."}, "notes": ["The remaining notes are on the crystal's structure and ground state.", "r²SCAN can choose the wrong magnetic order, or give one to a crystal that really has none."], "caution": "Some of these results are doubtful; see the notes after them.", "structure": {"cell": {"a": 5.855, "c": 14.92}, "sites": [["Ba", "2d", "1/3", "2/3", 0.0781], ["Ba", "2d", "1/3", "2/3", 0.3612], ["Ba", "2d", "1/3", "2/3", 0.7874], ["Ru", "1a", 0, 0, 0], ["Ru", "2c", 0, 0, 0.1751], ["O", "6i", 0.1551, 0.8449, 0.9191], ["O", "6i", 0.1599, 0.8401, 0.238], ["Cl", "2d", "1/3", "2/3", 0.577]], "relaxed_in": "r²SCAN", "starting_structure": "a measured one from the Crystallography Open Database"}, "values": {"gap_slope_with_pressure_meV_per_GPa": -8.4, "gap_slope_with_log_volume_eV": 0.5, "least_direct_gap_slope_with_log_volume_eV": 0.36, "log_moment_slope_with_log_volume": 0.2, "hydrostatic_bulk_modulus_GPa": 59.9}, "ground_state": {"method": "r²SCAN", "program": "dft", "energy_above_hull_meV_per_atom": 11, "band_gap_eV": 0.68, "magnetic_order": "antiferromagnetic"}, "notes_on_the_results": {"notes": ["With 2% less and more volume (steps of 0.02 in ln V), and the shape and atoms relaxed, in the same magnetic order, the pressure changes by +1.27 and −1.12 GPa, which is a bulk modulus of 59.9 GPa. Each 1% of volume changes a by 0.33% and c by 0.34%.", "The r²SCAN gap changes by −10 meV when squeezed and by +10 meV when stretched, so dE/d ln V is 0.50 eV and dE/dP is −8.4 meV per GPa.", "The least direct gap changes by −7 meV when squeezed and by +8 meV when stretched, so its dE/d ln V is 0.36 eV and its dE/dP is −6.0 meV per GPa.", "The integral of the spin density's size, which is 0.33 μB per atom, changes by −0.44% when squeezed and by +0.38% when stretched, so d ln m/d ln V is 0.20.", "A slope of under 1 eV in the volume is within the method's error, so even its sign is unsure.", "The remaining notes are on the crystal's structure and ground state.", "In its magnetic order, a distortion shifts atoms by up to 0.04 Å, which is averaged out in the structure that is given.", "Without a U, the gap in r²SCAN of a compound with moments on an open d shell can be several times too narrow.", "The ground state leaves out spin–orbit coupling, which is strong on Ru, and can change or remove the moments, and with them the order and any gap."]}, "run_times": {"this_property": ["r²SCAN relaxation in a fixed cell, 9 runs (46 atoms, 48 k-points, spin-polarised): from 80 s (4 steps) to 3.4 min (8 steps) on 16 vCPUs, summing to 21 min.", "r²SCAN single point with band energies, 3 runs (46 atoms, 48 k-points, bands at 37 k-points, spin-polarised): 81 s to 2.1 min each on 16 vCPUs (AMD EPYC), summing to 5.1 min.", "Together these used 7.1 vCPU-hours."]}}